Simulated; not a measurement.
{"formula": "Sr2MgAu3As4", "space_group": "P-4m2", "property": "Bader charges", "method": {"name": "r²SCAN, with Bader's analysis of the density", "program": "our DFT code", "known_error": "In our tests on over 100 crystals, our DFT code's and VASP's mean charges of an element differed by 0.01 e in the median, and by about 0.3 e at most, in perchlorates, where our DFT code's match a calculation with all the electrons."}, "notes": ["Sites are numbered by element in the order of the structure's list, and are given only where an element's atoms differ by 0.05 e or more.", "A Bader charge is not an oxidation state: in a salt it's usually smaller, and in an alloy it also counts how the atoms share the space.", "Our own script averages the atoms' charges, and gives any maximum of the density on a bond between two like atoms of a non-metal or metalloid to those atoms.", "Electrons between the atoms, as in an electride, count as an atom's unless the density has a maximum there.", "The values leave out spin–orbit coupling."], "structure": {"cell": {"a": 4.491, "c": 11.09}, "sites": [["Sr", "2g", 0, 0.5, 0.2616], ["Mg", "1a", 0, 0, 0], ["Au", "1b", 0.5, 0.5, 0], ["Au", "2g", 0, 0.5, 0.6322], ["As", "1c", 0.5, 0.5, 0.5], ["As", "1d", 0, 0, 0.5], ["As", "2g", 0, 0.5, 0.8619]], "relaxed_in": "r²SCAN", "starting_structure": "a calculated one from the Alexandria database"}, "values": {"mean_charges_e": {"Sr": 1.48, "Mg": 1.61, "Au": -0.63, "As": -0.67}, "charges_of_unlike_sites_e": {"Au1": -0.69, "Au2": -0.6, "As1": -0.22, "As2": -0.23, "As3": -1.11}, "mean_basin_volumes_Å3": {"Sr": 19.4, "Mg": 6.7, "Au": 25.5, "As": 25.4}}, "ground_state": {"method": "r²SCAN", "program": "our DFT code", "energy_above_hull_meV_per_atom": 107, "magnetic_order": "none"}, "run_times": {"this_property": ["Our DFT code, r²SCAN single point with Bader charges (10 atoms, 384 k-points): 42 s on 4 vCPUs (Intel Xeon)."]}}